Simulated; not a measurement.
{"subject": "A step of wet etching: the Si–O bond of SiH₂(SiH₃)–OH, attacked in water by HF₂⁻, with 3 further water molecules", "context": "The cluster is a free molecule that stands for one site of silicon, with no lattice to hold it. The etchant is met in buffered and dilute HF. Clusters and etchants are crossed systematically, so this needn't be a workable etch, and one step's rate isn't a film's etch rate.", "cluster_smiles": "[SiH3][SiH2:1][OH:2]", "etchant_smiles": "[F-:3].F", "numbered_atoms": "1 is the centre, 2 leaves it, and 3 or an atom like it attacks. Protons on N, O, S and halogens are free to move, so the names are of the starting forms.", "total_charge": -1, "method": {"search": "A learned potential (OrbMol-v2), with a correction for the solvent that we fitted to DFT, searched at random for the complexes, intermediates and saddles, with protons passing directly or by way of the other molecules. It kept only paths on which the named etchant breaks the named bond, though a water may bind the centre too, and which leave the cluster's other bonds whole. So an attack by another of the molecules, on another bond or on a capping group may be faster. Most of that search ran on a quicker network that we taught to copy the potential, which then refined the lowest. All structures are closed shells, so no path by way of radicals, or of the solid's own electrons and holes, was searched.", "structures_and_vibrations": "B3LYP-D4 in PySCF, in a C-PCM continuum of water with SMD's radii (but at least 2 Å for metals), then converged the lowest candidates, followed each saddle downhill to both its ends by relaxations in short steps, and gave the vibrations, by differences of its forces. Its basis is def2-SVP on H to F, and def2-TZVP on heavier atoms without the main groups' f functions, with diffuse functions on N, chalcogens and halogens. Every structure, vibration and energy here is from DFT or beyond. ", "energies": "Final energies are single points by PySCF, in the def2-TZVPD basis with density fitting, in SMD's continuum of water at 25 °C, with SMD18's radii for Br and I and at least 2 Å for each metal. Elements past Kr have def2's scalar-relativistic core potentials, and there is no other relativity, no spin–orbit coupling and no counterpoise correction. The second continuum is C-PCM, with 1.2 times the van der Waals radii (1.32 Å for H, and at least 2.4 Å for metals) and no surface tensions. The values in a vacuum are on the same structures. There most ions with two or more negative charges don't bind their last electrons, which only the basis holds in. CCSD(T) is a composite estimate of its basis limit in a vacuum, with ωB97M-V's solvation energy added: Hartree–Fock in quadruple zeta, MP2's correlation extrapolated from triple and quadruple zeta (both by PySCF), and Psi4's DLPNO-CCSD(T) less its local MP2 in triple zeta, with its normal cut-offs, but for a tight one on pairs and looser ones on triples. The bases are jun-cc-pV(n+d)Z for H, B to F and Al to Cl, cc-pwCVnZ for the d block, and aug-cc-pwCVnZ less its highest diffuse shell for the heavier p block, with core potentials from Cu on. The d block's outer cores and the heavier p block's d shells are correlated, and other cores are frozen. On 14 small reactions of ours, the local approximation was 0.014 eV (0.6% of their mean size) from canonical CCSD(T) on average, and at most 0.04 eV (3%), and bound every complex a little too weakly.", "charges_and_bond_orders": "Charges, Wiberg's bond orders (both in intrinsic atomic orbitals) and frontier levels are ωB97M-V's in SMD. Atoms are numbered by their lines in that point's own structure, and angles are in degrees.", "free_energies": "A free energy adds to each method's energy the zero-point and thermal terms of a rigid rotor and harmonic oscillator, with Grimme's free-rotor entropy for soft modes, at 1 mol/L. Each state is the lowest arrangement that was found for it, with no symmetry number or entropy of conformers, so values are for one bond. Changes of conformer and of hydrogen bonds, the moves of protons away from an intermediate's centre or within the reactants' and products' complexes, and a metal's uptake of water are all taken to be fast.", "barriers_and_rates": "The barrier is the largest rise in free energy along the path, from the separate reactants, their complex, or any intermediate that is reached before that rise's top. B3LYP-D4, with estimated thermal terms, judges which minima off the path are so reached. But where such a minimum seemed deep enough to raise the barrier, and its way in lay within about 30 kJ/mol of that top, ωB97M-V at 25 °C settles it for all methods. Every method's barrier is along the path that is lowest by ωB97M-V, which needn't be its own lowest. Rates are Eyring's, with no tunnelling or recrossing. The continuum is that of pure water at 25 °C at every temperature, which is a rough stand-in for a hot or concentrated bath, and its own entropy is counted in the energy. Bringing molecules together costs a gas's entropy here, so a barrier from the separate reactants probably grows too fast with temperature, by roughly 15 kJ/mol in 100 K, and these rates give no reliable activation energy."}, "known_errors": "These calculations missed their check against measurements, in every method. On 31 measured rates of molecules in water, ωB97M-V's barriers are 13 kJ/mol (17%) off on average, which is over a hundredfold in rate. It orders 49 of 53 clearly different pairs of molecules' rates rightly, but its differences are about as far off as the measured ones are large. Against 19 etch rates of Si, Ge and their compounds, each taken as one site's barrier, it's 27 kJ/mol (30%) off, and orders only 16 of 21 clear pairs rightly, so it doesn't predict selectivities. Its 22 activation energies are 30 kJ/mol (51%) too low on average. No molecule tested an oxidation, fluoride's attack on Si, or any bond of Si or Ge but Si–O, and nothing tested HfO₂, ZrO₂, a low-k film or any III–V compound but AlN. For Si–O bonds, ωB97M-V's barriers are 13 kJ/mol (19%) too high on average for four methylsiloxanes with H₃O⁺ and OH⁻, but 30 (30%) too low against six etch rates of silica. In our own tests, three new searches in place of the one, with an earlier and less thorough way of following them up, moved 102 barriers by 4 kJ/mol (6%) on average, 13 of them by over 10, and by at most 26. Converging and vibrating the structures again in a triple-zeta basis on every atom moved 21 smaller cases' barriers by 1.2 kJ/mol (1.4%) on average, and by at most 4. The forces leave out the grid's response. Adding it, on a finer grid, moved 34 structures' free energies by 0.3 kJ/mol on average (0.4% of a typical barrier), and by at most 3.", "separate_reactants": {"about": "The zero of every level is the cluster alone at 1 mol/L, and the etchant together with its waters at 1 mol/L, each in the continuum. The etchant's waters are arranged as in a further search, for forms with fewer hydrogen bonds, whose softer vibrations lower the free energy. ", "cluster": {"centre": "Si2", "centre's_charge": 0.87, "centre's_neighbours": [{"atoms": "Si2–O1", "group": "OH, which leaves", "length_ang": 1.669, "bond_order": 0.75, "charge": -0.92, "hydrogen_bonds_accepted": 0}, {"atoms": "Si2–Si3", "group": "SiH₃", "length_ang": 2.346, "bond_order": 0.99, "charge": 0.37, "angle_from_the_leaving_atom": 106}, {"atoms": "Si2–H5", "group": "H", "length_ang": 1.489, "bond_order": 0.91, "charge": -0.18, "angle_from_the_leaving_atom": 110}, {"atoms": "Si2–H6", "group": "H", "length_ang": 1.489, "bond_order": 0.9, "charge": -0.18, "angle_from_the_leaving_atom": 111}], "highest_filled_eV": -10.13, "lowest_empty_eV": 0.879}, "etchant_with_its_waters": {"molecules": "HF₂⁻ + 3 H₂O", "highest_filled_eV": -11.33, "imaginary_modes_counted_as_real_per_cm": ["52i"]}}, "mechanism": "associative: the centre takes a new group, and the bond breaks afterwards", "lowest_path_found": [{"point": "the reactants' complex", "molecules": "Si₂H₆O + HF₂⁻ + 3 H₂O", "free_energy_at_25_C_kJ_per_mol": {"ωB97M-V": 29.5, "PBE0-D3(BJ)": 23.8, "r²SCAN-D4": 19.4, "LC-ωPBE-D3(BJ)": 32.0, "CCSD(T)": 33.3, "ωB97M-V in C-PCM": 27.2}, "energy_without_thermal_terms_by_ωB97M-V_kJ_per_mol": -36.4, "centre": "Si2", "centre's_charge": 0.86, "centre's_neighbours": [{"atoms": "Si2–O3", "group": "OH, which leaves", "length_ang": 1.663, "bond_order": 0.75, "charge": -0.88, "hydrogen_bonds_accepted": 2}, {"atoms": "Si2–Si1", "group": "SiH₃", "length_ang": 2.351, "bond_order": 0.97, "charge": 0.35, "angle_from_the_leaving_atom": 111}, {"atoms": "Si2–H12", "group": "H", "length_ang": 1.484, "bond_order": 0.93, "charge": -0.15, "angle_from_the_leaving_atom": 106}, {"atoms": "Si2–H13", "group": "H", "length_ang": 1.489, "bond_order": 0.9, "charge": -0.17, "angle_from_the_leaving_atom": 111}]}, {"point": "saddle 1", "what": "Between the two ends of its descents, Si2–F5 forms.", "unstable_mode_per_cm": "72i", "that_mode_mostly_changes": ["Si2–F5"], "free_energy_at_25_C_kJ_per_mol": {"ωB97M-V": 64.5, "PBE0-D3(BJ)": 64.5, "r²SCAN-D4": 54.3, "LC-ωPBE-D3(BJ)": 70.8, "CCSD(T)": 74.5, "ωB97M-V in C-PCM": 62.2}, "energy_without_thermal_terms_by_ωB97M-V_kJ_per_mol": -11.6, "centre": "Si2", "centre's_charge": 0.88, "centre's_neighbours": [{"atoms": "Si2–O3", "group": "OH, which leaves", "length_ang": 1.693, "bond_order": 0.7, "charge": -0.87, "hydrogen_bonds_accepted": 1}, {"atoms": "Si2–Si1", "group": "SiH₃", "length_ang": 2.338, "bond_order": 0.97, "charge": 0.36, "angle_from_the_leaving_atom": 115}, {"atoms": "Si2–F5", "group": "F", "length_ang": 2.411, "bond_order": 0.11, "charge": -0.69, "hydrogen_bonds_accepted": 2, "angle_from_the_leaving_atom": 80}, {"atoms": "Si2–H12", "group": "H", "length_ang": 1.506, "bond_order": 0.87, "charge": -0.22, "angle_from_the_leaving_atom": 101}, {"atoms": "Si2–H13", "group": "H", "length_ang": 1.481, "bond_order": 0.91, "charge": -0.18, "angle_from_the_leaving_atom": 113}]}, {"point": "intermediate 1", "what": "an adduct", "molecules": "Si₂H₆OF⁻ + HF + 3 H₂O", "free_energy_at_25_C_kJ_per_mol": {"ωB97M-V": 37.8, "PBE0-D3(BJ)": 39.9, "r²SCAN-D4": 34.4, "LC-ωPBE-D3(BJ)": 41.7, "CCSD(T)": 48.6, "ωB97M-V in C-PCM": 29.5}, "energy_without_thermal_terms_by_ωB97M-V_kJ_per_mol": -32.1, "centre": "Si2", "centre's_charge": 0.9, "centre's_neighbours": [{"atoms": "Si2–O3", "group": "OH, which leaves", "length_ang": 1.843, "bond_order": 0.48, "charge": -0.84, "hydrogen_bonds_accepted": 1}, {"atoms": "Si2–Si1", "group": "SiH₃", "length_ang": 2.359, "bond_order": 0.95, "charge": 0.3, "angle_from_the_leaving_atom": 95}, {"atoms": "Si2–F5", "group": "F", "length_ang": 1.847, "bond_order": 0.36, "charge": -0.66, "hydrogen_bonds_accepted": 1, "angle_from_the_leaving_atom": 178}, {"atoms": "Si2–H12", "group": "H", "length_ang": 1.485, "bond_order": 0.91, "charge": -0.18, "angle_from_the_leaving_atom": 90}, {"atoms": "Si2–H13", "group": "H", "length_ang": 1.485, "bond_order": 0.9, "charge": -0.19, "angle_from_the_leaving_atom": 91}]}, {"point": "saddle 2", "what": "Between the two ends of its descents, Si2–O3 breaks, H15 moves from F5 to O6 and H16 moves from O6 to O3.", "unstable_mode_per_cm": "571i", "that_mode_mostly_changes": ["O3–H16", "O6–H16", "F5–H15"], "free_energy_at_25_C_kJ_per_mol": {"ωB97M-V": 53.9, "PBE0-D3(BJ)": 48.2, "r²SCAN-D4": 42.0, "LC-ωPBE-D3(BJ)": 54.1, "CCSD(T)": 66.1, "ωB97M-V in C-PCM": 50.1}, "energy_without_thermal_terms_by_ωB97M-V_kJ_per_mol": -12.1, "centre": "Si2", "centre's_charge": 0.92, "centre's_neighbours": [{"atoms": "Si2–O3", "group": "OH, which leaves", "length_ang": 1.955, "bond_order": 0.39, "charge": -0.8, "hydrogen_bonds_accepted": 2}, {"atoms": "Si2–Si1", "group": "SiH₃", "length_ang": 2.355, "bond_order": 0.95, "charge": 0.31, "angle_from_the_leaving_atom": 89}, {"atoms": "Si2–F4", "group": "F", "length_ang": 1.751, "bond_order": 0.44, "charge": -0.68, "hydrogen_bonds_accepted": 0, "angle_from_the_leaving_atom": 176}, {"atoms": "Si2–H12", "group": "H", "length_ang": 1.485, "bond_order": 0.9, "charge": -0.19, "angle_from_the_leaving_atom": 85}, {"atoms": "Si2–H13", "group": "H", "length_ang": 1.486, "bond_order": 0.9, "charge": -0.19, "angle_from_the_leaving_atom": 87}], "other_changing_bonds": [{"atoms": "O3–H16", "length_ang": 1.289, "bond_order": 0.35}, {"atoms": "F5–H15", "length_ang": 1.249, "bond_order": 0.32}, {"atoms": "O6–H15", "length_ang": 1.117, "bond_order": 0.52}, {"atoms": "O6–H16", "length_ang": 1.14, "bond_order": 0.49}]}, {"point": "the products' complex", "molecules": "Si₂H₅F₂⁻ + 4 H₂O", "free_energy_at_25_C_kJ_per_mol": {"ωB97M-V": 1.0, "PBE0-D3(BJ)": 7.6, "r²SCAN-D4": 2.8, "LC-ωPBE-D3(BJ)": 9.7, "CCSD(T)": 8.9, "ωB97M-V in C-PCM": 1.2}, "energy_without_thermal_terms_by_ωB97M-V_kJ_per_mol": -72.6, "centre": "Si2", "centre's_charge": 0.95, "centre's_neighbours": [{"atoms": "Si2–O3", "group": "OH₂, which leaves", "length_ang": 4.291, "bond_order": 0, "charge": -0.8, "hydrogen_bonds_accepted": 1}, {"atoms": "Si2–Si1", "group": "SiH₃", "length_ang": 2.355, "bond_order": 0.95, "charge": 0.3}, {"atoms": "Si2–F4", "group": "F", "length_ang": 1.809, "bond_order": 0.39, "charge": -0.66, "hydrogen_bonds_accepted": 1}, {"atoms": "Si2–F5", "group": "F", "length_ang": 1.806, "bond_order": 0.39, "charge": -0.66, "hydrogen_bonds_accepted": 1}, {"atoms": "Si2–H12", "group": "H", "length_ang": 1.486, "bond_order": 0.9, "charge": -0.2}, {"atoms": "Si2–H13", "group": "H", "length_ang": 1.486, "bond_order": 0.91, "charge": -0.19}]}], "barrier": {"at_25_C_kJ_per_mol": {"ωB97M-V": 64.5, "PBE0-D3(BJ)": 64.5, "r²SCAN-D4": 54.3, "LC-ωPBE-D3(BJ)": 70.8, "CCSD(T)": 74.5}, "range_over_the_methods_kJ_per_mol": 20.2, "that_range_as_percent_of_ωB97M-V's_barrier": 31, "by_ωB97M-V_it_runs": "from the separate reactants to saddle 1", "its_parts_by_ωB97M-V_kJ_per_mol": {"energy_in_a_vacuum": -45.0, "the_continuum": 33.4, "zero_point_energy": 14.6, "thermal_enthalpy": -7.8, "minus_T_times_entropy": 69.3}, "the_same_rise_by_the_structures'_B3LYP-D4_kJ_per_mol": 67.5}, "rates": [{"celsius": 25, "barrier_by_ωB97M-V_kJ_per_mol": 64.5, "log10_of_the_rate_per_second_with_1_mol_per_L_of_etchant": {"ωB97M-V": 1.5, "PBE0-D3(BJ)": 1.5, "r²SCAN-D4": 3.3, "LC-ωPBE-D3(BJ)": 0.4, "CCSD(T)": -0.3, "ωB97M-V in C-PCM": 1.9}, "log10_of_the_dilute_rate_constant_from_the_separate_reactants_by_ωB97M-V_L_per_mol_s": 1.5}, {"celsius": 80, "barrier_by_ωB97M-V_kJ_per_mol": 76.6, "log10_of_the_rate_per_second_with_1_mol_per_L_of_etchant": {"ωB97M-V": 1.5, "PBE0-D3(BJ)": 1.5, "r²SCAN-D4": 3.0, "LC-ωPBE-D3(BJ)": 0.6, "CCSD(T)": 0.1, "ωB97M-V in C-PCM": 1.9}}], "net_reaction": {"about": "That bond's reaction with the neutral reagent, between separate molecules in the continuum with no explicit water, each at 1 mol/L but for water, which is pure. Against eight measured equilibria, ωB97M-V's net reactions are 28 kJ/mol (109%) too favourable for the four in which HF replaces a borate's OH, and 6 (47%) off on average for the rest. Against the NBS tables (Wagman et al., J. Phys. Chem. Ref. Data 11, Suppl. 2, 1982), ωB97M-V in SMD hydrates a lone HF 14 kJ/mol (43%) too weakly, and a water 4 kJ/mol (16%) too strongly, which by itself makes the side with HF too high.", "smiles": "F + O[SiH2][SiH3] >> F[SiH2][SiH3] + O", "free_energy_at_25_C_kJ_per_mol": {"ωB97M-V": -32.1, "PBE0-D3(BJ)": -30.2, "r²SCAN-D4": -33.4, "LC-ωPBE-D3(BJ)": -30.9, "CCSD(T)": -31.8, "ωB97M-V in C-PCM": -29.2}, "energy_without_thermal_terms_by_ωB97M-V_kJ_per_mol": -41.1}, "other_saddles_or_held_points": {"about": "These are the structures' own B3LYP-D4 energies, with no thermal terms, above the reactants' complex. None is on the paths above.", "list": [{"between": ["the products' complex", "an adduct"], "is_a_saddle": false, "energy_kJ_per_mol": 18.1, "changing_bonds_ang": ["Si–O 3.37"]}, {"between": ["the reactants' complex", "an adduct"], "is_a_saddle": false, "energy_kJ_per_mol": 53.2, "changing_bonds_ang": ["Si–O 3.37"]}, {"between": ["the reactants' complex", "an adduct"], "is_a_saddle": false, "energy_kJ_per_mol": 57.3, "changing_bonds_ang": ["Si–F 3.28"]}]}, "starts_in_the_search": 9560, "series": ["Si–OH, with H or SiH₃ on the centre, in which what changes is the number of SiH₃ groups on the centre", "SiH₂(SiH₃)–OH with each etchant"], "structures_ang": {"the separate cluster": ["O 1.200 1.192 0.939", "Si -0.329 0.684 0.506", "Si -0.036 -1.177 -0.893", "H 1.281 1.957 1.530", "H -1.120 0.325 1.715", "H -1.060 1.772 -0.199", "H 0.677 -2.265 -0.173", "H -1.366 -1.682 -1.326", "H 0.752 -0.807 -2.098"], "the reactants' complex": ["Si 1.762 1.692 -2.417", "Si 0.686 -0.382 -2.146", "O 0.021 -0.508 -0.626", "F -2.303 -0.732 2.573", "F -0.289 -0.178 3.505", "O -2.282 0.877 0.335", "O 1.459 0.094 1.505", "O -1.491 -2.543 0.655", "H 2.840 1.849 -1.404", "H 0.796 2.810 -2.250", "H 2.370 1.787 -3.771", "H -0.441 -0.529 -3.100", "H 1.651 -1.489 -2.391", "H 0.591 -0.273 0.168", "H -1.271 -0.446 3.070", "H -2.375 0.353 1.158", "H -1.515 0.459 -0.106", "H 0.841 0.032 2.274", "H 1.742 1.021 1.478", "H -1.836 -1.971 1.373", "H -0.958 -1.923 0.116"], "saddle 1": ["Si 2.012 2.027 -0.461", "Si -0.229 1.809 -1.089", "O -0.688 0.247 -1.553", "F -2.221 -2.829 0.392", "F 0.037 0.663 1.015", "O -0.146 -2.224 -0.628", "O 1.416 -1.440 1.424", "O -2.338 -0.260 1.651", "H 2.673 0.697 -0.389", "H 2.166 2.710 0.850", "H 2.790 2.832 -1.452", "H -0.383 2.542 -2.396", "H -1.218 2.473 -0.210", "H -0.962 0.180 -2.481", "H -1.309 -2.587 -0.062", "H 0.492 -2.075 0.123", "H -0.308 -1.310 -0.985", "H 0.908 -0.575 1.333", "H 1.127 -1.821 2.266", "H -2.373 -1.149 1.251", "H -1.443 0.091 1.401"], "intermediate 1": ["Si 1.628 -0.543 0.689", "Si -0.055 -1.306 -0.776", "O 0.448 -0.239 -2.193", "F 2.570 -0.534 -3.183", "F -0.622 -2.380 0.615", "O -1.477 1.801 1.233", "O -0.139 2.267 -1.137", "O -2.026 -0.735 2.215", "H 2.459 0.571 0.147", "H 2.572 -1.654 1.014", "H 1.079 -0.078 1.994", "H 0.212 -2.523 -1.584", "H -1.414 -0.706 -0.784", "H 1.602 -0.387 -2.721", "H -1.669 0.889 1.564", "H 0.670 2.730 -0.872", "H -2.336 2.248 1.223", "H -0.612 2.080 -0.289", "H 0.302 0.707 -1.956", "H -1.522 -1.400 1.688", "H -1.670 -0.807 3.113"], "saddle 2": ["Si -0.336 -2.851 1.375", "Si -0.899 -0.577 1.617", "O 0.786 -0.115 0.740", "F -2.448 -0.892 2.368", "F -0.298 0.786 -2.910", "O 1.066 -0.646 -1.614", "O 0.823 2.687 0.580", "O -0.564 3.142 -1.816", "H -0.196 -3.205 -0.068", "H 0.988 -3.138 2.002", "H -1.317 -3.805 1.966", "H -1.526 0.146 0.483", "H -0.410 0.173 2.803", "H 1.587 -0.360 1.229", "H 0.411 0.018 -2.227", "H 0.942 -0.416 -0.504", "H 0.780 -1.563 -1.757", "H 0.830 1.706 0.643", "H 0.342 2.874 -0.258", "H -0.099 3.774 -2.383", "H -0.463 2.262 -2.271"], "the products' complex": ["Si 0.106 1.073 -1.877", "Si 1.321 1.385 0.117", "O 0.146 -2.532 1.418", "F 0.026 2.425 0.836", "F 2.622 0.342 -0.577", "O -2.070 -1.336 0.334", "O -2.336 1.236 1.238", "O 2.177 -2.367 -0.510", "H 0.929 1.445 -3.065", "H -1.161 1.853 -1.962", "H -0.260 -0.362 -2.057", "H 1.176 0.440 1.255", "H 2.284 2.510 0.241", "H 0.449 -1.958 2.137", "H -1.491 1.722 1.095", "H -0.650 -2.072 1.049", "H -1.929 -1.290 -0.624", "H -2.169 -0.394 0.625", "H -2.996 1.725 0.724", "H 2.366 -1.407 -0.557", "H 1.459 -2.437 0.160"]}, "run_times": ["search by a learned potential (OrbMol-v2) plus a model of solvation, 2 runs (12 to 21 atoms): 333 to 1,597 s each on 16 vCPUs (AMD EPYC).", "convergence of saddles, with the descents to their ends, by B3LYP-D4 in C-PCM water, in PySCF, 6 runs (21 atoms): 183 to 348 s each on 8 vCPUs (AMD EPYC).", "relaxation of the lowest candidates by B3LYP-D4 in C-PCM water, in PySCF, 3 runs (21 atoms): 230 to 253 s each on 8 vCPUs (AMD EPYC).", "vibrations by B3LYP-D4 in C-PCM water, in PySCF, 5 runs (21 atoms): 299 to 358 s each on 16 vCPUs (AMD EPYC).", "def2-TZVPD single points in PySCF, in four functionals in SMD water, and in ωB97M-V also in C-PCM and a vacuum, 11 runs (2 to 21 atoms): 11 to 493 s each on 4 vCPUs (AMD EPYC, Intel Xeon).", "search by a learned potential (OrbMol-v2) plus a model of solvation, 4 runs (2 to 9 atoms): 10 to 26 s each on 4 vCPUs (AMD EPYC).", "relaxation of the lowest candidates by B3LYP-D4 in C-PCM water, in PySCF, 5 runs (2 to 12 atoms): 12 to 105 s each on 4 vCPUs (AMD EPYC).", "vibrations by B3LYP-D4 in C-PCM water, in PySCF, 5 runs (2 to 12 atoms): 7 to 189 s each on 4 vCPUs (AMD EPYC)."]}